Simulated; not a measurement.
{"formula": "CaHAsO4", "space_group": "P2/c", "property": "electric field gradients and quadrupole couplings", "method": {"name": "r²SCAN", "program": "dft", "known_error": "In our tests on 74 crystals, 83 quadrupole couplings of various elements lay typically 10% from the measured ones, and within 25% four times in five, though small ones can be far off."}, "notes": ["The gradients are for atoms at rest. Vzz is the tensor's principal value of largest size. A coupling is the size of eQVzz/h, for the isotope's tabulated quadrupole moment Q (Stone, IAEA, INDC(NDS)-0833, 2021). A site's number counts its element's sites in the structure's order.", "Our tests had no ²H. Where water or a CH₃, NH₃ or NH₄ group turns, a measured coupling is an average, and can be far smaller.", "The remaining notes are on the crystal's structure and ground state.", "The gap in r²SCAN is typically 20 to 30% too narrow, by our tests."], "caution": "Some of these results are doubtful; see the notes after them.", "structure": {"cell": {"a": 4.756, "b": 6.424, "c": 5.428, "beta": 90.34}, "sites": [["Ca", "2e", 0, 0.2066, 0.25], ["H", "2b", 0.5, 0.5, 0], ["As", "2f", 0.5, 0.7919, 0.25], ["O", "4g", 0.2522, 0.0828, 0.9077], ["O", "4g", 0.3244, 0.3718, 0.5485]], "relaxed_in": "r²SCAN", "starting_structure": "a calculated one from the Open Quantum Materials Database"}, "values": {"sites": {"Ca": {"Vzz_1e21_V_per_m2": -2.09, "asymmetry": 0.3, "isotope": "43Ca", "quadrupole_coupling_size_MHz": 2.07, "highest_NQR_line_MHz": 0.439}, "H": {"Vzz_1e21_V_per_m2": -0.41, "asymmetry": 0.93, "isotope": "2H", "quadrupole_coupling_size_MHz": 0.028, "highest_NQR_line_MHz": 0.028}, "As": {"Vzz_1e21_V_per_m2": -8.8, "asymmetry": 0.44, "Vzz_axis": "at 29° to its shortest bond (to O)", "isotope": "75As", "quadrupole_coupling_size_MHz": 66.2, "highest_NQR_line_MHz": 34.2}, "O1": {"Vzz_1e21_V_per_m2": 13.9, "asymmetry": 0.26, "isotope": "17O", "quadrupole_coupling_size_MHz": 8.6, "highest_NQR_line_MHz": 2.55}, "O2": {"Vzz_1e21_V_per_m2": 11.0, "asymmetry": 0.66, "isotope": "17O", "quadrupole_coupling_size_MHz": 6.78, "highest_NQR_line_MHz": 1.9}}}, "ground_state": {"method": "r²SCAN", "program": "dft", "energy_above_hull_meV_per_atom": 36, "magnetic_order": "none"}, "notes_on_the_results": {"notes": ["By Löwdin's projections, As's p orbital along the axis of Vzz holds 0.66 electrons, and the two across it 0.66 each on average. These counts move charge from anions to cations, so they compare only between sites with like neighbours, and to about 0.03 electron. In our tests an imbalance of under 0.2 electron followed the gradient poorly.", "Where the asymmetry is near 1, Vzz's sign and axis say little."]}, "run_times": {"this_property": ["r²SCAN single point with electric field gradients (14 atoms, 240 k-points): 20 s on 4 vCPUs (Intel Xeon).", "r²SCAN single point (14 atoms, 240 k-points): 46 s on 4 vCPUs (Intel Xeon).", "Together these used 4.4 vCPU-minutes."]}}